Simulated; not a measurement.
{"formula": "Na4Y3TiS8", "space_group": "R-3m", "property": "magnetic ground state among collinear orders", "method": {"name": "r²SCAN", "program": "dft", "known_error": "On insulators without a U in our tests, it told rightly whether a magnet has a net moment or is an antiferromagnet in 124 of 135, missed measured ordered moments by 0.4 μB on average, and gave an order to 9 of 22 that really have none. Its competing phases and elements may have used any of our builds. Put on one zero, their energies agreed within 0.13 meV per atom in nine of ten, but about one magnetic run in fifty ended in another state."}, "notes": ["The moments are spins alone, and a site's is that within a sphere whose radius is about 0.4 of its atom's shortest bond."], "caution": "Some of these results are doubtful; see the notes after them.", "values": {"magnetic_order": "antiferromagnetic", "kind_of_order_is_decided_in_this_method": false, "net_moment_μB_per_formula_unit": 0.0, "site_moments_μB": {"Ti": [0.83, -0.83]}, "list_of_orders_from_another_structure_or_filling": [{"order": "the ground state's order (spins opposed in 2/3 of the Ti–Ti pairs at 7.78 Å and 1/3 at 7.99 Å)", "energy_meV_per_magnetic_atom": -113}, {"order": "spins opposed in 2/3 of the Ti–Ti pairs at 7.78 Å and 2/3 at 7.99 Å", "energy_meV_per_magnetic_atom": -113}, {"order": "parallel spins", "energy_meV_per_magnetic_atom": 0}, {"order": "spins opposed in none of the Ti–Ti pairs at 7.78 Å and all at 7.99 Å", "energy_meV_per_magnetic_atom": 1.1}]}, "structure": {"cell": {"a": 7.794, "c": 19.823}, "sites": [["Na", "3a", 0, 0, 0], ["Na", "9e", 0.5, 0, 0], ["Y", "9d", 0.5, 0, 0.5], ["Ti", "3b", 0, 0, 0.5], ["S", "6c", 0, 0, 0.244], ["S", "18h", 0.1583, 0.8417, 0.5738]], "relaxed_in": "r²SCAN", "starting_structure": "a calculated one from the Alexandria database"}, "ground_state": {"method": "r²SCAN", "program": "dft", "energy_above_hull_meV_per_atom": 32}, "notes_on_the_results": {"notes": ["By their coarse meshes of k-points, the list's energies can be several meV off.", "The magnetic order is undecided, since the lowest states are too close to rank with confidence. One of them has a net moment of 1.0 μB per formula unit, and the values are for another. Spins are opposed in 2/3 of the Ti–Ti pairs at 7.79 Å and in 1/3 at 7.99 Å. The spins form alternating (101) layers, 6.4 Å apart. With its spins parallel, the net moment is 1.00 μB per formula unit, which counts the spin outside the spheres too.", "This is the lowest state found from seven collinear starts. The list's distances and energies, per Ti, are from rougher runs with fewer k-points, on the structure to which parallel spins first relaxed. With the two compared states relaxed and with the full k-points, this state lies 0.4 meV per Ti below parallel spins. The gap depends on the order: in r²SCAN and on the same k-points, another state, with a net moment of 1.0 μB per formula unit, has a gap that is 0.12 eV narrower. The list leaves out the state without moments, which lies at +283. In the list, the states at 0 and +1.1 are metals.", "Parallel spins gain 115 meV per Ti on leaving the crystal's symmetry, under which the electrons share a degenerate level's orbitals equally. That comes from filling some of those orbitals rather than others, together with the distortion, and mostly from the filling if the atoms hardly move. The comparison of the orders allows for it.", "In its magnetic order, a distortion shifts atoms by up to 0.03 Å, which is averaged out in the structure that is given. Before that averaging, Ti has 6 S (2 at 2.56 and 4 at 2.61 Å).", "The list is from before parallel spins gained 115 meV per Ti, so its differences hold much of that gain, and aren't couplings of the spins.", "Without a U, the gap in r²SCAN of a compound with moments on an open d shell can be several times too narrow."]}}